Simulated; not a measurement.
{"formula": "Tl2AlF5", "space_group": "Cmcm", "property": "electronic permittivity and Born charges", "method": {"name": "HSE06 perturbation theory, with the ions held, on the structure from r²SCAN", "program": "dft", "known_error": "In our tests of HSE06 on 19 crystals without moments, the electronic permittivity was typically 2% from the measured one, and at worst 35% too low."}, "notes": ["The indices and the reflectance, at normal incidence, hold well below the gap and above the vibrations, and the polarisability is by Clausius and Mossotti's relation. A single permittivity is a mean over directions, and the single index and the reflectance follow from the mean electronic permittivity. The principal indices are listed lowest first, and the birefringence is their spread.", "Tensors have x along a and y in the plane of a and b, and a Born tensor is that of the atom at its site's listed position, with a row for each direction of the field. An element's sites are numbered in the structure's order.", "The structure's stability wasn't tested in HSE06.", "The values leave out spin–orbit coupling.", "The remaining notes are on the crystal's structure and ground state.", "Without spin–orbit coupling, the gap in r²SCAN of a halide of Tl or Pb is typically about 10% too narrow.", "With spin–orbit coupling a gap in r²SCAN is usually too narrow, so it needn't be nearer the real one than the gap without."], "caution": "Some of these results are doubtful; see the notes after them.", "values": {"electronic_permittivity": 2.55, "refractive_index": 1.6, "principal_refractive_indices": [1.57, 1.57, 1.649], "birefringence": 0.08, "reflectance_below_the_gap": 0.053, "electronic_polarisability_Å3_per_formula_unit": 11.8, "electronic_permittivity_tensor": [[2.46, 0, 0], [0, 2.46, 0], [0, 0, 2.72]], "born_charges_e": [{"site": "Tl", "mean": 1.7, "tensor": [[1.61, 0.54, 0], [0.54, 1.61, 0], [0, 0, 1.89]]}, {"site": "Al", "mean": 2.88, "tensor": [[2.8, 0, 0], [0, 2.8, 0.01], [0, -0.01, 3.04]]}, {"site": "F1", "mean": -1.21, "tensor": [[-0.98, 0, 0], [0, -0.98, 0], [0, 0, -1.67]]}, {"site": "F2", "mean": -1.27, "tensor": [[-1.03, 0, 0], [0, -1.5, 0.02], [0, 0.02, -1.29]]}, {"site": "F3", "mean": -1.27, "tensor": [[-1.5, 0, 0], [0, -1.03, -0.01], [0, -0.01, -1.28]]}]}, "structure": {"cell": {"a": 8.831, "b": 8.832, "c": 7.456}, "sites": [["Tl", "8g", 0.2494, 0.2521, 0.25], ["Al", "4a", 0, 0, 0], ["F", "4c", 0, 0.0043, 0.25], ["F", "8e", 0.203, 0, 0], ["F", "8f", 0, 0.203, 0.5049]], "relaxed_in": "r²SCAN", "starting_structure": "a calculated one from the Materials Project"}, "ground_state": {"method": "r²SCAN", "program": "dft", "energy_above_hull_meV_per_atom": 12, "magnetic_order": "none"}, "notes_on_the_results": {"notes": ["Those differ slightly, which adds to the error of any difference between the runs, and can by itself fail a check.", "The field's k-mesh was a little too coarse. So HSE06's response is corrected by two thirds of the change that r²SCAN shows from that mesh to a converged one, since HSE06's electronic permittivity changed by about that share in our tests. Uncorrected, the mean electronic permittivity is 2.53.", "The remaining notes are on the crystal's structure and ground state.", "The crystal's structure is within 0.1 Å of space group P4/mmm."]}, "run_times": {"this_property": ["HSE06 single point (16 atoms, 8 k-points): 10 s on 16 vCPUs (Intel Xeon).", "HSE06 DFPT permittivity and Born charges with their ground state (16 atoms, 8 k-points): 5.2 min on 16 vCPUs (Intel Xeon).", "r²SCAN DFPT permittivity and Born charges with their ground state (16 atoms, 8 k-points): 2.2 min on 4 vCPUs (Intel Xeon).", "r²SCAN DFPT permittivity and Born charges with their ground state (16 atoms, 32 k-points, further k-points of its own for the field's response): 15 s on 16 vCPUs (AMD EPYC).", "Together these used 98 vCPU-minutes."]}}